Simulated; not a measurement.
{"formula": "La2GeBr2", "space_group": "R-3m", "property": "relaxed structure and formation energy", "method": {"name": "r²SCAN+rVV10", "program": "dft", "known_error": "On layered crystals in our tests, it missed measured formation enthalpies by 0.08 eV per atom and volumes by 1.9% on average. Its competing phases and elements may have used any of our builds. Put on one zero, their energies agreed within 0.13 meV per atom in nine of ten, but about one magnetic run in fifty ended in another state."}, "notes": ["A learned potential took the relaxation's first steps, and DFT finished it. No distortion of lower symmetry was looked for, except any that an order of spins or orbitals brings, so the crystal may be unstable against one.", "The hull is built from a list of measured and predicted phases of these elements, in the same method. Most of those were relaxed by a learned potential and then loosely by DFT, which in a few left the potential's cell as it was.", "The formation energy is relative to double hcp La, diamond Ge and solid Br₂."], "caution": "Some of these results are doubtful; see the notes after them.", "structure": {"cell": {"a": 4.405, "c": 29.818}, "sites": [["La", "6c", 0, 0, 0.3905], ["Ge", "3a", 0, 0, 0], ["Br", "6c", 0, 0, 0.2169]], "relaxed_in": "r²SCAN+rVV10", "before_relaxation": {"source": "a calculated one from the Alexandria database", "space_group": "R-3m", "cell": {"a": 4.431, "c": 31.54}, "sites": [["La", "6c", 0, 0, 0.3876], ["Ge", "3a", 0, 0, 0], ["Br", "6c", 0, 0, 0.2231]]}}, "values": {"formation_energy_eV_per_atom": -1.734, "energy_above_hull_meV_per_atom": 0, "cohesive_energy_eV_per_atom": 4.83, "band_gap_eV": 0.6, "gap_is_direct": false, "least_direct_gap_eV": 0.67, "density_g_per_cm3": 5.07, "volume_Å3_per_atom": 33.4, "magnetic_order": "none", "dimensions_of_bonding": 2, "is_polar": false, "nearest_neighbours_Å": {"La–Ge": 3.06, "La–Br": 3.1}, "neighbours": {"La": "3 Ge at 3.06 Å and 3 Br at 3.10 Å", "Ge": "6 La at 3.06 Å [octahedron]", "Br": "3 La at 3.10 Å"}, "lowest_mixture_of_other_formulas": [{"formula": "La6Ge3Br5", "space_group": "C2/m", "share_of_atoms": 0.778, "formation_energy_eV_per_atom": -1.665, "structure_is_by_analogy": true}, {"formula": "LaBr3", "space_group": "P6_3/m", "share_of_atoms": 0.133, "formation_energy_eV_per_atom": -2.301, "structure_is_from": "the Materials Project"}, {"formula": "La3Ge3Br2", "space_group": "C2/m", "share_of_atoms": 0.089, "formation_energy_eV_per_atom": -1.434, "structure_is_from": "the Materials Project"}], "energy_above_that_mixture_meV_per_atom": -5}, "notes_on_the_results": {"notes": ["With a gap as narrow as this crystal's, r²SCAN+rVV10 can put the wrong valley lowest, as it does in Ge.", "Through its 3 Br, La shares corners with 6 La (La–Br–La 91°). That count leaves out Ge.", "The strongest bonds, judged by their lengths, form layers, and the shortest contact between those is Br–Br at 3.93 Å.", "Another structure of this formula, one built by analogy with a form of Gd₂GeBr₂, in space group P-3m1, lies 2 meV per atom below the crystal, which counts as a tie, and has nearly the same volume.", "No moments survive from a start with parallel spins.", "The band gap is indirect, from Γ to the zone-boundary point k = (0, 0.5, 1). The least direct gap lies at the zone-boundary point k = (0, 0.5, 1). Here k is in the reciprocal axes of the conventional cell.", "At its size, the gap in r²SCAN+rVV10 is typically 20 to 40% too narrow, by our tests, and can be under half the real one."]}, "run_times": {"relaxation_and_ground_state": ["The learned potential PET-MAD, first guess at the structure, which DFT may not use (5 atoms): 15 s on 4 vCPUs (AMD EPYC).", "r²SCAN+rVV10 single point, 2 runs (5 atoms): 9 s (64 k-points, spin-polarised) and 12 s (392 k-points) on 4 vCPUs (Intel Xeon).", "r²SCAN+rVV10 relaxation (5 atoms, 121 k-points, 7 steps): 14 s on 4 vCPUs (Intel Xeon).", "r²SCAN+rVV10 relaxation (5 atoms, 338 k-points, 2 steps): 6 s on 16 vCPUs (Intel Xeon).", "r²SCAN+rVV10 single point with band energies, 2 runs (5 atoms, 196 k-points): 10 s (bands at 34 k-points) and 14 s (bands at 95 k-points) on 4 vCPUs (Intel Xeon).", "Together these used 6.5 vCPU-minutes."]}}